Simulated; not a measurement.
{"formula": "Ag2SO3", "space_group": "P2_1/c", "property": "Seebeck coefficient against doping and temperature", "of": {"carriers": "electrons"}, "method": {"name": "Boltzmann equation at a constant relaxation time, on HSE06's bands with spin–orbit coupling, as our own script fitted them to its levels and r²SCAN's", "program": "The DFT code and BoltzTraP2 26.3.1", "known_error": "In our only tests with gaps over 1 eV in r²SCAN, on three oxides and TiCoSb, whose gaps reach 2.2 eV, it fell short of all 14 measured coefficients, typically by a third. Our checks add no k-points between the lines that a note describes, so a value can occasionally be off by several times what they show, above all where many bands cross near an edge, as in a supercell."}, "notes": ["Each mass is that of one parabolic band with as many electrons and the same conductivity or Seebeck coefficient.", "The values without an axis are for grains of all orientations side by side. In so low a symmetry the axes are the conductivity's principal ones, which are found anew at each doping and temperature.", "While one sign of carrier conducts, the coefficient depends on how the relaxation time changes with energy, and not on its length. The second set of values has scattering in proportion to the density of states, which in doped crystals missed measurements by more, nearly always falling short, and sometimes had the wrong sign.", "The highest power factor is sought among the dopings of 10¹⁷ to 10²¹ per cm³ that give the coefficient the carriers' own sign, and leave the Fermi level within 0.5 eV of the gap.", "Doping only moves the Fermi level in the static crystal's bands, which is crude at 10²¹ per cm³. Phonon drag and polarons are left out, and whether the crystal can be so doped or so heated isn't calculated.", "The remaining notes are on the crystal's structure and ground state.", "r²SCAN puts Cu's and Ag's filled d levels too high, so such a compound's gap is typically 0.8 to 1.5 eV too narrow, and can close."], "structure": {"cell": {"a": 4.603, "b": 8.01, "c": 10.276, "beta": 111.88}, "sites": [["Ag", "4e", 0.069, 0.0217, 0.2027], ["Ag", "4e", 0.3652, 0.1129, 0.5641], ["S", "4e", 0.313, 0.7076, 0.6201], ["O", "4e", 0.1644, 0.6238, 0.1281], ["O", "4e", 0.3086, 0.6944, 0.4721], ["O", "4e", 0.3462, 0.2196, 0.784]], "relaxed_in": "r²SCAN", "starting_structure": "a measured one from the Crystallography Open Database"}, "values": {"net_doping_per_cm3": [1e+18, 1e+19, 1e+20, 1e+21], "seebeck_coefficient_microvolt_per_K": {"300 K": [-665, -467, -270, -88], "600 K": [-728, -530, -332, -136], "900 K": [-759, -560, -362, -163]}, "seebeck_coefficient_with_scattering_by_density_of_states_microvolt_per_K": {"300 K": [-645, -447, -253, -74], "600 K": [-716, -518, -320, -130], "900 K": [-753, -555, -357, -162]}, "seebeck_coefficient_by_axis_microvolt_per_K": {"best conducting": {"300 K": [-657, -459, -261, -73], "600 K": [-710, -512, -313, -115], "900 K": [-739, -540, -342, -144]}, "second": {"300 K": [-700, -502, -303, -113], "600 K": [-761, -563, -364, -164], "900 K": [-786, -587, -388, -185]}, "third": {"300 K": [-658, -460, -266, -103], "600 K": [-743, -545, -348, -155], "900 K": [-776, -577, -378, -176]}}, "conductivity_over_relaxation_time_1e18_per_ohm_m_s": {"300 K": [0.015, 0.15, 1.5, 14], "600 K": [0.014, 0.14, 1.4, 13], "900 K": [0.012, 0.12, 1.2, 12]}, "conductivity_over_relaxation_time_by_axis_1e18_per_ohm_m_s": {"best conducting": {"300 K": [0.029, 0.29, 2.9, 24], "600 K": [0.024, 0.24, 2.4, 20], "900 K": [0.02, 0.2, 2.0, 17]}, "second": {"300 K": [0.0083, 0.083, 0.86, 10], "600 K": [0.01, 0.1, 1.0, 11], "900 K": [0.011, 0.11, 1.1, 11]}, "third": {"300 K": [0.0071, 0.071, 0.69, 6.5], "600 K": [0.0068, 0.068, 0.68, 6.8], "900 K": [0.0068, 0.068, 0.68, 6.7]}}, "fermi_level_above_the_conduction_band_bottom_eV": {"300 K": [-0.14, -0.08, -0.02, 0.08], "600 K": [-0.33, -0.21, -0.09, 0.07], "900 K": [-0.53, -0.35, -0.17, 0.04]}, "conductivity_mass_in_electron_masses": {"300 K": [1.9, 1.9, 1.9, 2.1], "600 K": [2.1, 2.1, 2.1, 2.2], "900 K": [2.3, 2.3, 2.3, 2.4]}, "seebeck_mass_in_electron_masses": {"300 K": [3.8, 3.8, 3.7, 3.1], "600 K": [3.1, 3.1, 3.0, 2.7], "900 K": [2.6, 2.6, 2.6, 2.3]}, "highest_power_factor_over_relaxation_time_1e10_W_per_m_K2_s": {"300 K": 14, "600 K": 25, "900 K": 31}, "doping_at_that_power_factor_per_cm3": {"300 K": 4e+20, "600 K": 6e+20, "900 K": 8e+20}, "seebeck_coefficient_at_that_power_factor_microvolt_per_K": {"300 K": -165, "600 K": -175, "900 K": -183}, "gap_of_these_bands_eV": 3.49}, "ground_state": {"method": "r²SCAN", "program": "dft", "energy_above_hull_meV_per_atom": 97, "magnetic_order": "none"}, "notes_on_the_results": {"notes": ["The bands are r²SCAN's, corrected by a fit to HSE06's own levels at 37 k-points. Near the edges the fit misses a point that is left out of it by about 3 meV, on average.", "The bands have a gap of 3.49 eV, against a gap of 2.53 eV in r²SCAN with spin–orbit coupling.", "Within 0.3 eV of their bottom, the conduction bands have minima at a point near k = (0.19, 0, 0.04) (2 valleys). Here k is in the reciprocal axes of the conventional cell. Valleys with a barrier of under 15 meV between them count as one. Where two bands cross, the interpolation can make the crossing look like a valley.", "The sums count the calculated bands' states within 1.2 eV of the band edges, with BoltzTraP2's limit on the Fermi function's argument (fd._FD_XMAX) set to 60. For the second set, our script finds the mean squared velocity at each energy in bins of 0.005 meV, on up to eight randomly shifted k-meshes.", "BoltzTraP2 interpolated the bands from 572 k-points that symmetry leaves distinct, and misses further points near the edges by about 1 meV. The crystal's lattice planes lie up to 9.5 Å apart, so each k-point near a band edge was put on a line of 12 across the zone, at right angles to those planes. As a check, the sums were repeated with lines of half as many, and with a Fourier series that is smoother from one line to the next, each time with other random shifts. That changes the given tables of Seebeck coefficients and conductivities by 4% or less, with a coefficient's size taken as at least 86 μV/K and at most 500."]}, "run_times": {"this_property": ["r²SCAN+SOC single point with band energies, 7 runs (24 atoms, 36 k-points): from 18 s (bands at 2 k-points) to 68 s (bands at 64 k-points) on 16 vCPUs (AMD EPYC), summing to 5.4 min.", "Gaussian-process model of a hybrid's correction to the bands, 3 runs: 2 s each on 4 vCPUs (AMD EPYC), summing to 6 s.", "HSE06+SOC single point with band energies, 5 runs (24 atoms, 12 k-points, bands at 6 k-points, light settings): 60 s to 1.7 min each on 32 vCPUs (AMD EPYC), summing to 7.5 min.", "r²SCAN+SOC single point with band energies, 6 runs (24 atoms, 36 k-points, bands at 56 k-points): 67 s to 2.4 min each on 16 vCPUs (Intel Xeon), summing to 9.4 min.", "BoltzTraP2, band interpolation and Boltzmann transport, 3 runs (24 atoms, 11 bands): from 9 s (335 irreducible k-points) to 19 s (572 irreducible k-points) on 4 vCPUs (AMD EPYC), summing to 41 s.", "BoltzTraP2, band interpolation and search for valleys (24 atoms, 11 bands, 242 irreducible k-points): 4 s on 4 vCPUs (AMD EPYC).", "Together these used 8.0 vCPU-hours."]}}